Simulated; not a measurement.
{"formula": "BaSb2", "space_group": "P2_1/m", "property": "Seebeck coefficient against doping and temperature", "of": {"carriers": "holes"}, "method": {"name": "Boltzmann equation at a constant relaxation time, on r²SCAN's bands with spin–orbit coupling and without rVV10", "program": "The DFT code and BoltzTraP2 26.3.1", "known_error": "In our tests on six undoped semimetals at 300 K, it had the wrong sign in four, and missed the measured coefficients by 9 to 177 μV/K. In later tests with the DFT code on ScAs and WSi₂, whose bands overlap by over 1 eV, it had the right signs, and missed their small coefficients by up to 7 μV/K. Our only test on a doped crystal whose bands overlap by over 0.1 eV in r²SCAN was Cu₃SbSe₄, which is really a semiconductor, and there it missed measured coefficients by up to 340 μV/K. Our checks add no k-points between the lines that a note describes, so a value can occasionally be off by several times what they show, above all where many bands cross near an edge, as in a supercell."}, "notes": ["Each mass is that of one parabolic band with as many holes and the same conductivity or Seebeck coefficient. Those are of the holes alone, and count the undoped crystal's own among them.", "The values without an axis are for grains of all orientations side by side. In so low a symmetry the axes are the conductivity's principal ones, which are found anew at each doping and temperature.", "While one sign of carrier conducts, the coefficient depends on how the relaxation time changes with energy, and not on its length. The second set of values has scattering in proportion to the density of states, which in doped crystals missed measurements by more, nearly always falling short, and sometimes had the wrong sign. Among undoped semimetals it had the measured sign in CoSi, NbP, NbAs, TaAs and ScAs, but on r²SCAN's bands not in Fe₂VAl.", "Doping only moves the Fermi level in the static crystal's bands, which is crude at 10²¹ per cm³. Phonon drag and polarons are left out, and whether the crystal can be so doped or so heated isn't calculated."], "caution": "Some of these results are doubtful; see the notes after them.", "values": {"net_doping_per_cm3": [1e+18, 1e+19, 1e+20, 1e+21], "seebeck_coefficient_microvolt_per_K": {"300 K": [-25, -21, 24, 15], "600 K": [-27, -23, 21, 30], "900 K": [-31, -28, 3, 43]}, "seebeck_coefficient_with_scattering_by_density_of_states_microvolt_per_K": {"300 K": [19, 22, 41, 4], "600 K": [25, 26, 33, 6], "900 K": [25, 25, 29, 8]}, "seebeck_coefficient_by_axis_microvolt_per_K": {"best conducting": {"300 K": [-62, -57, 52, 22], "600 K": [-68, -63, -3, 41], "900 K": [-65, -61, -25, 55]}, "second": {"300 K": [58, 59, 16, 6], "600 K": [68, 69, 70, 8], "900 K": [50, 51, 59, 14]}, "third": {"300 K": [-85, -92, -130, 7], "600 K": [-88, -87, -52, 36], "900 K": [-60, -58, -23, 52]}}, "conductivity_over_relaxation_time_1e18_per_ohm_m_s": {"300 K": [10, 10, 10, 44], "600 K": [14, 14, 14, 42], "900 K": [19, 19, 19, 40]}, "conductivity_over_relaxation_time_by_axis_1e18_per_ohm_m_s": {"best conducting": {"300 K": [15, 15, 16, 72], "600 K": [23, 23, 22, 71], "900 K": [34, 34, 32, 68]}, "second": {"300 K": [10, 11, 13, 39], "600 K": [14, 14, 17, 38], "900 K": [17, 17, 19, 35]}, "third": {"300 K": [5.2, 5.0, 2.2, 20], "600 K": [5.5, 5.4, 4.2, 18], "900 K": [7.2, 7.1, 6.7, 17]}}, "undoped_seebeck_coefficient_microvolt_per_K": {"300 K": -26, "600 K": -28, "900 K": -31}, "undoped_seebeck_coefficient_with_scattering_by_density_of_states_microvolt_per_K": {"300 K": 18, "600 K": 25, "900 K": 25}, "undoped_seebeck_coefficient_by_axis_microvolt_per_K": {"best conducting": {"300 K": -63, "600 K": -68, "900 K": -65}, "second": {"300 K": 58, "600 K": 68, "900 K": 50}, "third": {"300 K": -85, "600 K": -88, "900 K": -61}}, "undoped_conductivity_over_relaxation_time_1e18_per_ohm_m_s": {"300 K": 10, "600 K": 14, "900 K": 19}, "undoped_conductivity_over_relaxation_time_by_axis_1e18_per_ohm_m_s": {"best conducting": {"300 K": 15, "600 K": 23, "900 K": 34}, "second": {"300 K": 10, "600 K": 14, "900 K": 17}, "third": {"300 K": 5.3, "600 K": 5.5, "900 K": 7.2}}, "undoped_carriers_of_each_sign_per_cm3": {"300 K": 5.6e+19, "600 K": 9.5e+19, "900 K": 1.6e+20}, "fermi_level_below_the_valence_band_top_eV": {"300 K": [0.05, 0.06, 0.1, 0.4], "600 K": [0.06, 0.07, 0.11, 0.4], "900 K": [0.08, 0.08, 0.11, 0.39]}, "conductivity_mass_in_electron_masses": {"300 K": [0.36, 0.36, 0.38, 0.65], "600 K": [0.4, 0.4, 0.41, 0.67], "900 K": [0.45, 0.46, 0.47, 0.71]}, "seebeck_mass_in_electron_masses": {"300 K": [0.66, 0.65, 0.63, 0.49], "600 K": [0.67, 0.67, 0.67, 0.51], "900 K": [0.67, 0.67, 0.67, 0.52]}, "highest_power_factor_over_relaxation_time_1e10_W_per_m_K2_s": {"300 K": 4.5, "600 K": 9.5, "900 K": 10}, "doping_at_that_power_factor_per_cm3": {"300 K": 3e+20, "600 K": 4e+20, "900 K": 6e+20}, "seebeck_coefficient_at_that_power_factor_microvolt_per_K": {"300 K": 48, "600 K": 62, "900 K": 59}, "overlap_of_these_bands_eV": 0.11}, "structure": {"cell": {"a": 11.649, "b": 4.386, "c": 12.634, "beta": 100.28}, "sites": [["Ba", "2e", 0.0537, 0.25, 0.2675], ["Ba", "2e", 0.3838, 0.25, 0.5978], ["Ba", "2e", 0.7178, 0.25, 0.9358], ["Sb", "2e", 0.0532, 0.25, 0.9497], ["Sb", "2e", 0.071, 0.25, 0.5501], ["Sb", "2e", 0.4033, 0.25, 0.8796], ["Sb", "2e", 0.3911, 0.25, 0.2799], ["Sb", "2e", 0.7165, 0.25, 0.6207], ["Sb", "2e", 0.7398, 0.25, 0.219]], "relaxed_in": "r²SCAN+rVV10", "starting_structure": "a measured one from the Crystallography Open Database"}, "ground_state": {"method": "r²SCAN+rVV10", "program": "dft", "energy_above_hull_meV_per_atom": 0, "magnetic_order": "none"}, "notes_on_the_results": {"notes": ["The undoped crystal's own electrons and holes change the coefficient by 10 μV/K or more up to 10²⁰ per cm³ at 300 K, up to 10²⁰ at 600 K and up to 10²⁰ at 900 K, and the second set's often at heavier doping and lower temperature too. Those values, of which some even have their sign reversed, hang on the overlap, and on giving electrons and holes the same relaxation time. r²SCAN can close a real gap.", "The bands have an overlap of 0.11 eV, against an overlap of 0.14 eV without spin–orbit coupling. A narrow gap or an overlap can change much with the method, and these results with it.", "The sums count the calculated bands' states within 1.2 eV of the band edges, with BoltzTraP2's limit on the Fermi function's argument (fd._FD_XMAX) set to 60. For the second set, our script finds the mean squared velocity at each energy in bins of 0.005 meV, on up to eight randomly shifted k-meshes.", "BoltzTraP2 interpolated the bands from 2,307 k-points that symmetry leaves distinct, and misses further points near the edges by about 1 meV. The crystal's lattice planes lie up to 12.4 Å apart, so each k-point near a band edge was put on a line of 16 across the zone, at right angles to those planes. As a check, the sums were repeated with lines of half as many, and with a Fourier series that is smoother from one line to the next, and on a coarser mesh of the interpolated bands, each time with other random shifts. That changes the given tables of Seebeck coefficients and conductivities by 4% or less, with a coefficient's size taken as at least 86 μV/K and at most 500.", "If the real crystal has a gap, even HSE06 may leave it too narrow or closed, since the structure was relaxed without one, which can move the bonds that set it.", "The undoped values hang on the overlap, and the coefficient above all on the assumption that electrons and holes have the same relaxation time. At 300, 600 and 900 K the two sets disagree even in its sign, so the bands alone don't settle it.", "The highest power factor is sought among the dopings of 10¹⁷ to 10²¹ per cm³ that give the coefficient the carriers' own sign, and leave the Fermi level within 0.5 eV of the overlap. At 300, 600 and 900 K its coefficient is under 100 μV/K in size, so the carriers' own conduction of heat would leave a poor thermoelectric.", "The remaining notes are on the crystal's structure and ground state.", "Learned potentials relaxed some other structures of this formula and put them higher, and DFT didn't calculate them, so one may still be lower.", "The ground state's bands, in r²SCAN+rVV10, touch or overlap only slightly, and that functional can close a real gap."]}, "run_times": {"this_property": ["r²SCAN single point (18 atoms, 18 k-points): 17 s on 4 vCPUs (Intel Xeon).", "r²SCAN single point (18 atoms, 140 k-points): 25 s on 16 vCPUs (Intel Xeon).", "r²SCAN single point with band energies, 3 runs (18 atoms, 84 k-points): from 19 s (bands at 11 k-points) to 56 s (bands at 135 k-points) on 16 vCPUs (Intel Xeon), summing to 1.8 min.", "r²SCAN+SOC single point with band energies, 6 runs (18 atoms, 90 k-points): from 94 s (bands at 25 k-points) to 5.0 min (bands at 133 k-points) on 16 vCPUs, summing to 23 min.", "r²SCAN+SOC single point with band energies, 11 runs (18 atoms, 90 k-points): from 2.7 min to 8.1 min (both of those: bands at 151 k-points) on 16 vCPUs (Intel Xeon), summing to 54 min.", "BoltzTraP2, band interpolation and Boltzmann transport, 4 runs (18 atoms, 17 bands): from 42 s (1,619 irreducible k-points) to 80 s (2,307 irreducible k-points) on 4 vCPUs, summing to 4.4 min.", "Together these used 21 vCPU-hours."]}}